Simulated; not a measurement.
{"formula": "FeSi", "space_group": "P2_13", "property": "a magnetic insulator's quasiparticle gap, and each spin's band edges", "method": {"name": "spin-polarised G₀W₀, starting from the crystal as relaxed in HSE06", "program": "VASP 6.6.1", "settings": {"start": "HSE06"}, "in_general": "One step of many-body perturbation theory corrects each spin's band edges, in the ground state's magnetic order. Multiplets and phonons are left out, as is spin–orbit coupling unless named. Against 15 magnets' measured, mostly optical gaps, G₀W₀ from r²SCAN missed by 0.35 eV on average. From HSE06 it was near for Mn²⁺, and otherwise 0.8–1.8 eV too wide. In one more, nearly gapless in r²SCAN, both were far too narrow. VASP calculates every self-energy. Our own scripts extrapolate its results in mesh and basis, carry the basis's effect from state to state by a fit, interpolate between k-points, and add spin–orbit shifts from r²SCAN+U, or else PBEsol+U."}, "structure": {"cell": {"a": 4.502}, "sites": [["Fe", "4a", 0.1115, 0.1115, 0.1115], ["Si", "4a", 0.4037, 0.4037, 0.4037]], "relaxed_in": "HSE06", "starting_structure": "a calculated one from the Materials Project"}, "values": {"band_gap_by_G₀W₀_from_HSE06_in_eV": null, "least_direct_gap_within_one_spin_by_G₀W₀_from_HSE06_in_eV": null, "splitting_of_the_conduction_edge_between_the_spins_by_G₀W₀_from_HSE06_in_eV": null, "splitting_of_the_valence_edge_between_the_spins_by_G₀W₀_from_HSE06_in_eV": null, "edges_in_opposite_spins_by_G₀W₀_from_HSE06": null, "band_gap_of_the_HSE06_run_from_which_G₀W₀_starts_in_eV": null, "margin_from_the_conduction_edge_up_to_the_lowest_empty_d_level_by_G₀W₀_from_HSE06_in_eV": null, "band_gap_by_G₀W₀_from_HSE06_with_spin–orbit_coupling_in_eV": null, "splitting_of_the_conduction_edge_between_the_spins_by_G₀W₀_from_HSE06_with_spin–orbit_coupling_in_eV": null, "margin_from_the_conduction_edge_up_to_the_lowest_empty_d_level_by_G₀W₀_from_HSE06_with_spin–orbit_coupling_in_eV": null}, "notes_on_the_results": {"notes": ["G₀W₀ from HSE06: no result, since VASP's run in HSE06 ended with no gap, and so would screen the crystal as a metal."]}, "run_times": {"this_calculation": ["VASP, ground state for G₀W₀, unfinished, 2 runs (16 atoms, 4 k-points): 17 to 52 min each on 16 vCPUs (Intel Xeon)."]}}